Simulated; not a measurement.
{"material": "amorphous Si₀.₉Zr₀.₁O₂ on GaN", "family": "amorphous insulators on GaN and silicon carbide", "design": {"channel": "GaN", "host": "Si", "guest": "Zr", "share": 0.1, "nitrogen": 0}, "what": "one periodic stack of amorphous Si₀.₉Zr₀.₁O₂ and GaN(0001), with two interfaces", "formula": "Ga120Zr4H18N120O89Si36", "method": "Quenched from the melt with the learned potential PET-MAD, and partly relaxed in r²SCAN with the channel's inner planes held. The barriers use this stack's line-up, HSE06 edges for the channel, and dielectric-dependent PBE0 edges for the vibrating glass. The channel is two mirrored halves, whose backs are capped with hydrogen and face each other across a gap.", "check_against_measurements": {"summary": "Barriers for holes were compared with 18 photoemission values from three groups, mostly of simple oxides on GaN. A change of insulator within one group's values was 0.63 eV off, against 1.03 eV for predicting no change, but among the metal oxides alone it was hardly better than predicting no change. Barriers for electrons failed the same check (1.6 eV off, no better than no change), and oxynitrides, the interface's own dipole and the other properties are unchecked.", "properties": {"barrier for holes": {"bar": "missed, with an error in a change of 0.63 eV, where 0.5 was allowed and predicting no change gives 1.03", "least_change_taken_as_resolved": "0.65 eV"}}, "failed": {"barrier for electrons": "an error in a change of 1.63 eV, against a bar of 0.50 and 1.60 for predicting no change"}}, "known_limit": "Against 12 measured cases on GaN and SiC, ten of this method's conduction edges were within about 0.8 eV, as often high as low. MgO's was about 3 eV too low, and that of an oxide of Al and Ti 1.5 eV too high. So a change in the barrier for electrons between insulators was no better than predicting none.", "caveats": ["By our own rule, a cell is partly crystallised if its cations' strongest Bragg peak is over half a perfect crystal's. Glassy ones have 0.15 to 0.4 of it, and some lie between.", "The hybrid's gaps of these glasses can miss those of real films by about 2 eV either way. Silica's is 9.9 eV against a measured 8.9 (Afanas'ev and Stesmans, 2000), and MgO's barriers on GaN are 2.3 eV for holes and 0.1 for electrons, against a measured 1.2 and 2.8 (Supardan and colleagues, 2019)."], "against_photoemission": "This very pair wasn't compared. In the check's SiO₂ on GaN, the barrier for holes is within 0.1 eV of the median of 2 series of measurements (whose values span 1.2 eV). This design may miss by another amount.", "quench_ps": 13.8, "partly_crystallised": false, "strongest_bragg_peak_of_the_cations": 0.23, "barriers_ev": {"electrons": 4.352, "holes": 1.884}, "r2scan_gap_at_one_k_point_ev": 2.2, "largest_force_left_ev_angstrom": 0.107, "structure_from_learned_potential": {"lattice_angstrom": [[9.567, 5.524, 0.0], [-9.567, 5.524, 0.0], [0.0, 0.0, 47.584]], "sites_fractional": [["Ga", 0.9982, 0.4989, 0.5932], ["Ga", 0.1596, 0.8268, 0.5866], ["Ga", 0.9979, 1.0, 0.5853], ["Ga", 0.1757, 0.3418, 0.5909], ["Ga", 0.3368, 0.6805, 0.5899], ["Ga", 0.3328, 0.1631, 0.588], ["Ga", 0.5057, 0.5034, 0.59], ["Ga", 0.6609, 0.8296, 0.5905], ["Ga", 0.5015, 0.0081, 0.5873], ["Ga", 0.6676, 0.3376, 0.5855], ["Ga", 0.8334, 0.677, 0.5872], ["Ga", 0.8446, 0.169, 0.5946], ["N", 0.1638, 0.6592, 0.5757], ["N", 0.327, 0.9963, 0.5749], ["N", 0.1671, 0.1685, 0.5767], ["N", 0.3406, 0.5118, 0.5777], ["N", 0.4995, 0.8418, 0.575], ["N", 0.4967, 0.3293, 0.5754], ["N", 0.6619, 0.6694, 0.5739], ["N", 0.8292, 0.9978, 0.5772], ["N", 0.6796, 0.1743, 0.5773], ["N", 0.835, 0.5062, 0.577], ["N", 0.0011, 0.8388, 0.5736], ["N", 0.005, 0.3329, 0.5779], ["Ga", 0.1663, 0.6641, 0.535], ["Ga", 0.3323, 0.9992, 0.5342], ["Ga", 0.1671, 0.1678, 0.5348], ["Ga", 0.3348, 0.5023, 0.5359], ["Ga", 0.4996, 0.8335, 0.5346], ["Ga", 0.4993, 0.3334, 0.5343], ["Ga", 0.6654, 0.6673, 0.5343], ["Ga", 0.831, 0.9995, 0.5354], ["Ga", 0.6698, 0.1672, 0.5352], ["Ga", 0.8353, 0.5017, 0.5351], ["Ga", 0.0001, 0.8338, 0.5334], ["Ga", 0.0003, 0.3328, 0.5365], ["N", 0.0, 0.5, 0.5216], ["N", 0.1667, 0.8333, 0.5216], ["N", 0.0, 0.0, 0.5216], ["N", 0.1667, 0.3333, 0.5216], ["N", 0.3333, 0.6667, 0.5216], ["N", 0.3333, 0.1667, 0.5216], ["N", 0.5, 0.5, 0.5216], ["N", 0.6667, 0.8333, 0.5216], ["N", 0.5, 0.0, 0.5216], ["N", 0.6667, 0.3333, 0.5216], ["N", 0.8333, 0.6667, 0.5216], ["N", 0.8333, 0.1667, 0.5216], ["Ga", 0.0, 0.5, 0.4805], ["Ga", 0.1667, 0.8333, 0.4805], ["Ga", 0.0, 0.0, 0.4805], ["Ga", 0.1667, 0.3333, 0.4805], ["Ga", 0.3333, 0.6667, 0.4805], ["Ga", 0.3333, 0.1667, 0.4805], ["Ga", 0.5, 0.5, 0.4805], ["Ga", 0.6667, 0.8333, 0.4805], ["Ga", 0.5, 0.0, 0.4805], ["Ga", 0.6667, 0.3333, 0.4805], ["Ga", 0.8333, 0.6667, 0.4805], ["Ga", 0.8333, 0.1667, 0.4805], ["N", 0.1667, 0.6667, 0.467], ["N", 0.3333, 1.0, 0.467], ["N", 0.1667, 0.1667, 0.467], ["N", 0.3333, 0.5, 0.467], ["N", 0.5, 0.8333, 0.467], ["N", 0.5, 0.3333, 0.467], ["N", 0.6667, 0.6667, 0.467], ["N", 0.8333, 1.0, 0.467], ["N", 0.6667, 0.1667, 0.467], ["N", 0.8333, 0.5, 0.467], ["N", 0.0, 0.8333, 0.467], ["N", 1.0, 0.3333, 0.467], ["Ga", 0.1667, 0.6667, 0.4259], ["Ga", 0.3333, 1.0, 0.4259], ["Ga", 0.1667, 0.1667, 0.4259], ["Ga", 0.3333, 0.5, 0.4259], ["Ga", 0.5, 0.8333, 0.4259], ["Ga", 0.5, 0.3333, 0.4259], ["Ga", 0.6667, 0.6667, 0.4259], ["Ga", 0.8333, 1.0, 0.4259], ["Ga", 0.6667, 0.1667, 0.4259], ["Ga", 0.8333, 0.5, 0.4259], ["Ga", 0.0, 0.8333, 0.4259], ["Ga", 1.0, 0.3333, 0.4259], ["N", 0.0, 0.5, 0.4124], ["N", 0.1667, 0.8333, 0.4124], ["N", 0.0, 0.0, 0.4124], ["N", 0.1667, 0.3333, 0.4124], ["N", 0.3333, 0.6667, 0.4124], ["N", 0.3333, 0.1667, 0.4124], ["N", 0.5, 0.5, 0.4124], ["N", 0.6667, 0.8333, 0.4124], ["N", 0.5, 0.0, 0.4124], ["N", 0.6667, 0.3333, 0.4124], ["N", 0.8333, 0.6667, 0.4124], ["N", 0.8333, 0.1667, 0.4124], ["Ga", 0.0, 0.5, 0.3713], ["Ga", 0.1667, 0.8333, 0.3713], ["Ga", 0.0, 0.0, 0.3713], ["Ga", 0.1667, 0.3333, 0.3713], ["Ga", 0.3333, 0.6667, 0.3713], ["Ga", 0.3333, 0.1667, 0.3713], ["Ga", 0.5, 0.5, 0.3713], ["Ga", 0.6667, 0.8333, 0.3713], ["Ga", 0.5, 0.0, 0.3713], ["Ga", 0.6667, 0.3333, 0.3713], ["Ga", 0.8333, 0.6667, 0.3713], ["Ga", 0.8333, 0.1667, 0.3713], ["N", 0.1667, 0.6667, 0.3579], ["N", 0.3333, 1.0, 0.3579], ["N", 0.1667, 0.1667, 0.3579], ["N", 0.3333, 0.5, 0.3579], ["N", 0.5, 0.8333, 0.3579], ["N", 0.5, 0.3333, 0.3579], ["N", 0.6667, 0.6667, 0.3579], ["N", 0.8333, 1.0, 0.3579], ["N", 0.6667, 0.1667, 0.3579], ["N", 0.8333, 0.5, 0.3579], ["N", 0.0, 0.8333, 0.3579], ["N", 1.0, 0.3333, 0.3579], ["H", 0.3333, 1.0, 0.3364], ["H", 0.1667, 0.1667, 0.3364], ["H", 0.3333, 0.5, 0.3364], ["H", 0.5, 0.8333, 0.3364], ["H", 0.6667, 0.6667, 0.3364], ["H", 0.6667, 0.1667, 0.3364], ["H", 0.8333, 0.5, 0.3364], ["H", 0.0, 0.8333, 0.3364], ["H", 1.0, 0.3333, 0.3364], ["Ga", 0.0027, 0.5174, 0.9959], ["Ga", 0.1725, 0.8392, 0.0011], ["Ga", 0.0035, 0.9977, 0.0056], ["Ga", 0.1654, 0.3305, 0.9965], ["Ga", 0.3286, 0.6677, 0.9992], ["Ga", 0.3455, 0.1714, 0.9949], ["Ga", 0.4992, 0.5055, 0.0012], ["Ga", 0.6662, 0.8313, 0.0021], ["Ga", 0.5047, 0.9994, 0.9973], ["Ga", 0.6659, 0.3351, 0.0062], ["Ga", 0.833, 0.6725, 0.0023], ["Ga", 0.8378, 0.1692, 0.9994], ["N", 0.1654, 0.6699, 0.0143], ["N", 0.3435, 0.0075, 0.0117], ["N", 0.1743, 0.1668, 0.0115], ["N", 0.3265, 0.4978, 0.0126], ["N", 0.4992, 0.8327, 0.0135], ["N", 0.4997, 0.3377, 0.0135], ["N", 0.666, 0.668, 0.0153], ["N", 0.8361, 0.9999, 0.0142], ["N", 0.6693, 0.1686, 0.0131], ["N", 0.8326, 0.5024, 0.0136], ["N", 0.0034, 0.8347, 0.0165], ["N", 0.0021, 0.3426, 0.0101], ["Ga", 0.1662, 0.6666, 0.0545], ["Ga", 0.3353, 0.0017, 0.0534], ["Ga", 0.1699, 0.1686, 0.0539], ["Ga", 0.3314, 0.5, 0.0538], ["Ga", 0.4987, 0.8329, 0.0543], ["Ga", 0.4982, 0.3335, 0.0549], ["Ga", 0.6665, 0.6668, 0.0555], ["Ga", 0.833, 0.9997, 0.0554], ["Ga", 0.6665, 0.1649, 0.0547], ["Ga", 0.8354, 0.5014, 0.055], ["Ga", 0.001, 0.8331, 0.0563], ["Ga", 0.0013, 0.3361, 0.0527], ["N", 0.0, 0.5, 0.068], ["N", 0.1667, 0.8333, 0.068], ["N", 0.0, 0.0, 0.068], ["N", 0.1667, 0.3333, 0.068], ["N", 0.3333, 0.6667, 0.068], ["N", 0.3333, 0.1667, 0.068], ["N", 0.5, 0.5, 0.068], ["N", 0.6667, 0.8333, 0.068], ["N", 0.5, 0.0, 0.068], ["N", 0.6667, 0.3333, 0.068], ["N", 0.8333, 0.6667, 0.068], ["N", 0.8333, 0.1667, 0.068], ["Ga", 0.0, 0.5, 0.1092], ["Ga", 0.1667, 0.8333, 0.1092], ["Ga", 0.0, 0.0, 0.1092], ["Ga", 0.1667, 0.3333, 0.1092], ["Ga", 0.3333, 0.6667, 0.1092], ["Ga", 0.3333, 0.1667, 0.1092], ["Ga", 0.5, 0.5, 0.1092], ["Ga", 0.6667, 0.8333, 0.1092], ["Ga", 0.5, 0.0, 0.1092], ["Ga", 0.6667, 0.3333, 0.1092], ["Ga", 0.8333, 0.6667, 0.1092], ["Ga", 0.8333, 0.1667, 0.1092], ["N", 0.1667, 0.6667, 0.1226], ["N", 0.3333, 1.0, 0.1226], ["N", 0.1667, 0.1667, 0.1226], ["N", 0.3333, 0.5, 0.1226], ["N", 0.5, 0.8333, 0.1226], ["N", 0.5, 0.3333, 0.1226], ["N", 0.6667, 0.6667, 0.1226], ["N", 0.8333, 1.0, 0.1226], ["N", 0.6667, 0.1667, 0.1226], ["N", 0.8333, 0.5, 0.1226], ["N", 0.0, 0.8333, 0.1226], ["N", 1.0, 0.3333, 0.1226], ["Ga", 0.1667, 0.6667, 0.1637], ["Ga", 0.3333, 1.0, 0.1637], ["Ga", 0.1667, 0.1667, 0.1637], ["Ga", 0.3333, 0.5, 0.1637], ["Ga", 0.5, 0.8333, 0.1637], ["Ga", 0.5, 0.3333, 0.1637], ["Ga", 0.6667, 0.6667, 0.1637], ["Ga", 0.8333, 1.0, 0.1637], ["Ga", 0.6667, 0.1667, 0.1637], ["Ga", 0.8333, 0.5, 0.1637], ["Ga", 0.0, 0.8333, 0.1637], ["Ga", 1.0, 0.3333, 0.1637], ["N", 0.0, 0.5, 0.1772], ["N", 0.1667, 0.8333, 0.1772], ["N", 0.0, 0.0, 0.1772], ["N", 0.1667, 0.3333, 0.1772], ["N", 0.3333, 0.6667, 0.1772], ["N", 0.3333, 0.1667, 0.1772], ["N", 0.5, 0.5, 0.1772], ["N", 0.6667, 0.8333, 0.1772], ["N", 0.5, 0.0, 0.1772], ["N", 0.6667, 0.3333, 0.1772], ["N", 0.8333, 0.6667, 0.1772], ["N", 0.8333, 0.1667, 0.1772], ["Ga", 0.0, 0.5, 0.2183], ["Ga", 0.1667, 0.8333, 0.2183], ["Ga", 0.0, 0.0, 0.2183], ["Ga", 0.1667, 0.3333, 0.2183], ["Ga", 0.3333, 0.6667, 0.2183], ["Ga", 0.3333, 0.1667, 0.2183], ["Ga", 0.5, 0.5, 0.2183], ["Ga", 0.6667, 0.8333, 0.2183], ["Ga", 0.5, 0.0, 0.2183], ["Ga", 0.6667, 0.3333, 0.2183], ["Ga", 0.8333, 0.6667, 0.2183], ["Ga", 0.8333, 0.1667, 0.2183], ["N", 0.1667, 0.6667, 0.2318], ["N", 0.3333, 1.0, 0.2318], ["N", 0.1667, 0.1667, 0.2318], ["N", 0.3333, 0.5, 0.2318], ["N", 0.5, 0.8333, 0.2318], ["N", 0.5, 0.3333, 0.2318], ["N", 0.6667, 0.6667, 0.2318], ["N", 0.8333, 1.0, 0.2318], ["N", 0.6667, 0.1667, 0.2318], ["N", 0.8333, 0.5, 0.2318], ["N", 0.0, 0.8333, 0.2318], ["N", 1.0, 0.3333, 0.2318], ["H", 0.3333, 1.0, 0.2532], ["H", 0.1667, 0.1667, 0.2532], ["H", 0.3333, 0.5, 0.2532], ["H", 0.5, 0.8333, 0.2532], ["H", 0.6667, 0.6667, 0.2532], ["H", 0.6667, 0.1667, 0.2532], ["H", 0.8333, 0.5, 0.2532], ["H", 0.0, 0.8333, 0.2532], ["H", 1.0, 0.3333, 0.2532], ["Si", 0.7484, 0.8014, 0.6859], ["O", 0.5252, 0.4669, 0.7044], ["Zr", 0.6972, 0.9485, 0.8764], ["O", 0.7026, 0.5208, 0.7999], ["O", 0.6299, 0.1138, 0.713], ["O", 0.3847, 0.6736, 0.829], ["O", 0.4061, 0.0436, 0.7436], ["O", 0.1412, 0.8598, 0.9649], ["O", 0.8524, 0.8581, 0.8908], ["O", 0.7319, 0.3456, 0.8695], ["O", 0.7137, 0.985, 0.917], ["O", 0.5783, 0.8002, 0.6251], ["Si", 0.1978, 0.9909, 0.8563], ["O", 0.6702, 0.6626, 0.9221], ["O", 0.8006, 0.7111, 0.7034], ["Si", 0.1363, 0.2144, 0.9293], ["Si", 0.9447, 0.0969, 0.6568], ["Si", 0.3987, 0.9574, 0.8924], ["O", 0.4968, 0.1594, 0.6723], ["Si", 0.001, 0.9175, 0.9076], ["O", 0.5777, 0.4889, 0.6234], ["O", 0.4666, 0.4849, 0.7722], ["O", 0.3298, 0.4007, 0.8274], ["O", 0.4294, 0.2616, 0.8016], ["O", 0.1931, 0.9838, 0.7813], ["Si", 0.4206, 0.2226, 0.9255], ["O", 0.4958, 0.0724, 0.6219], ["Si", 0.8677, 0.5631, 0.7996], ["O", 0.5717, 0.9551, 0.7597], ["O", 0.4073, 0.0844, 0.9109], ["O", 0.2219, 0.7718, 0.8019], ["O", 0.1036, 0.6469, 0.6698], ["Si", 0.5074, 0.9919, 0.7333], ["Si", 0.0633, 0.3099, 0.7102], ["O", 0.5426, 0.9867, 0.8776], ["O", 0.9597, 0.4415, 0.629], ["Si", 0.19, 0.7645, 0.6474], ["O", 0.6505, 0.838, 0.705], ["O", 0.3295, 0.8212, 0.9126], ["O", 0.9032, 0.5244, 0.8303], ["Si", 0.693, 0.5507, 0.7141], ["O", 0.6537, 0.6833, 0.6629], ["O", 0.5662, 0.967, 0.6639], ["O", 0.2489, 0.3558, 0.6264], ["Si", 0.3882, 0.2935, 0.832], ["O", 0.985, 0.5811, 0.9609], ["O", 0.9901, 0.4174, 0.8727], ["Si", 0.9225, 0.1474, 0.7633], ["O", 0.3006, 0.9343, 0.8654], ["O", 0.6495, 0.8278, 0.9617], ["O", 0.9727, 0.3907, 0.7118], ["Si", 0.8689, 0.3899, 0.85], ["O", 0.3297, 0.1627, 0.6293], ["Si", 0.6758, 0.9195, 0.7767], ["O", 0.1535, 0.5009, 0.8189], ["O", 0.513, 0.3613, 0.8545], ["Si", 0.2822, 0.5072, 0.8386], ["O", 0.8663, 0.1192, 0.6305], ["Si", 0.4577, 0.6245, 0.7648], ["Zr", 0.7949, 0.3555, 0.7421], ["Si", 0.3981, 0.0752, 0.6464], ["O", 0.1677, 0.5505, 0.9161], ["O", 0.0958, 0.7624, 0.6216], ["O", 0.0764, 0.2828, 0.9067], ["O", 0.8584, 0.0682, 0.8508], ["Si", 0.4808, 0.7497, 0.7068], ["O", 0.7267, 0.5736, 0.8775], ["O", 0.5488, 0.9992, 0.9602], ["Si", 0.6832, 0.9921, 0.9493], ["O", 0.9976, 0.7786, 0.92], ["O", 0.2882, 0.2433, 0.9184], ["O", 0.3144, 0.2724, 0.6753], ["O", 0.8228, 0.1149, 0.9633], ["Si", 0.6224, 0.1235, 0.6783], ["O", 0.2702, 0.1482, 0.8449], ["Si", 0.5638, 0.6714, 0.9432], ["O", 0.4473, 0.6357, 0.7309], ["Zr", 0.3541, 0.1592, 0.7646], ["O", 0.1145, 0.9907, 0.8836], ["O", 0.5978, 0.7519, 0.7786], ["O", 0.2754, 0.9274, 0.658], ["O", 0.8182, 0.7395, 0.6213], ["O", 0.7662, 0.2486, 0.6677], ["O", 0.9686, 0.7258, 0.7918], ["Si", 0.7086, 0.6102, 0.641], ["O", 0.7021, 0.5799, 0.7475], ["Si", 0.6295, 0.4038, 0.8785], ["O", 0.2343, 0.4026, 0.7071], ["O", 0.0998, 0.8869, 0.8322], ["Si", 0.7121, 0.7005, 0.8896], ["O", 0.8341, 0.265, 0.8279], ["O", 0.8582, 0.7263, 0.9661], ["O", 0.3308, 0.7575, 0.6311], ["Si", 0.6072, 0.4689, 0.7718], ["O", 0.4209, 0.8513, 0.715], ["O", 0.4258, 0.6985, 0.6749], ["Si", 0.1236, 0.8465, 0.8008], ["O", 0.5919, 0.3229, 0.7585], ["O", 0.8874, 0.4797, 0.7733], ["Si", 0.9964, 0.7306, 0.9525], ["Si", 0.4851, 0.8118, 0.6493], ["O", 0.2497, 0.4796, 0.8714], ["O", 0.7879, 0.5355, 0.6544], ["Si", 0.2411, 0.2329, 0.6454], ["Si", 0.3054, 0.6839, 0.9294], ["O", 0.9708, 0.1733, 0.7965], ["O", 0.0069, 0.2151, 0.6812], ["O", 0.0837, 0.0987, 0.6431], ["O", 0.292, 0.6866, 0.9629], ["O", 0.4464, 0.6751, 0.9239], ["Zr", 0.9059, 0.461, 0.6682], ["O", 0.1509, 0.2831, 0.9598], ["O", 0.8615, 0.9451, 0.6715], ["O", 0.6153, 0.743, 0.8717], ["O", 0.7062, 0.9981, 0.8069], ["O", 0.4291, 0.2144, 0.9598], ["Si", 0.2662, 0.6552, 0.8052], ["Si", 0.8487, 0.1295, 0.8208], ["O", 0.5033, 0.5448, 0.9645], ["O", 0.0299, 0.0421, 0.9299], ["O", 0.3214, 0.2487, 0.7317], ["O", 0.0385, 0.2144, 0.7387], ["O", 0.3201, 0.6271, 0.7754], ["Si", 0.3544, 0.3541, 0.7058], ["Si", 0.1167, 0.4312, 0.8921], ["O", 0.5584, 0.3503, 0.9095], ["O", 0.8245, 0.9779, 0.7604], ["O", 0.8189, 0.2089, 0.7587], ["O", 0.7687, 0.4586, 0.7074]]}, "structure_after_r2scan": {"lattice_angstrom": [[9.567, 5.524, 0.0], [-9.567, 5.524, 0.0], [0.0, 0.0, 47.584]], "sites_fractional": [["Ga", 0.9962, 0.4955, 0.5938], ["Ga", 0.1586, 0.8226, 0.5872], ["Ga", 0.9972, 0.999, 0.5868], ["Ga", 0.1761, 0.3385, 0.5913], ["Ga", 0.3373, 0.6778, 0.5907], ["Ga", 0.3313, 0.1599, 0.5882], ["Ga", 0.5064, 0.5005, 0.5903], ["Ga", 0.6586, 0.8273, 0.5908], ["Ga", 0.5007, 0.0061, 0.5875], ["Ga", 0.6669, 0.3392, 0.5871], ["Ga", 0.8337, 0.6752, 0.5877], ["Ga", 0.8436, 0.168, 0.5957], ["N", 0.1642, 0.6562, 0.5759], ["N", 0.3258, 0.9935, 0.5751], ["N", 0.1665, 0.1659, 0.5767], ["N", 0.341, 0.509, 0.5782], ["N", 0.4989, 0.8401, 0.5752], ["N", 0.4948, 0.3261, 0.5753], ["N", 0.6624, 0.6681, 0.5743], ["N", 0.8284, 0.9961, 0.5776], ["N", 0.6778, 0.1741, 0.5781], ["N", 0.8348, 0.5049, 0.577], ["N", 0.0014, 0.838, 0.5743], ["N", 0.0051, 0.3302, 0.5782], ["Ga", 0.1663, 0.6636, 0.5353], ["Ga", 0.332, 0.9989, 0.5345], ["Ga", 0.1666, 0.1672, 0.535], ["Ga", 0.3347, 0.5021, 0.5362], ["Ga", 0.4995, 0.8333, 0.5348], ["Ga", 0.4993, 0.333, 0.5345], ["Ga", 0.6656, 0.6673, 0.5346], ["Ga", 0.8312, 0.9993, 0.5358], ["Ga", 0.67, 0.1679, 0.5358], ["Ga", 0.835, 0.5013, 0.5354], ["Ga", 0.0002, 0.8341, 0.5339], ["Ga", 0.0004, 0.3325, 0.5369], ["N", 0.0, 0.5, 0.5216], ["N", 0.1667, 0.8333, 0.5216], ["N", 0.0, 0.0, 0.5216], ["N", 0.1667, 0.3333, 0.5216], ["N", 0.3333, 0.6667, 0.5216], ["N", 0.3333, 0.1667, 0.5216], ["N", 0.5, 0.5, 0.5216], ["N", 0.6667, 0.8333, 0.5216], ["N", 0.5, 0.0, 0.5216], ["N", 0.6667, 0.3333, 0.5216], ["N", 0.8333, 0.6667, 0.5216], ["N", 0.8333, 0.1667, 0.5216], ["Ga", 0.0, 0.5, 0.4805], ["Ga", 0.1667, 0.8333, 0.4805], ["Ga", 0.0, 0.0, 0.4805], ["Ga", 0.1667, 0.3333, 0.4805], ["Ga", 0.3333, 0.6667, 0.4805], ["Ga", 0.3333, 0.1667, 0.4805], ["Ga", 0.5, 0.5, 0.4805], ["Ga", 0.6667, 0.8333, 0.4805], ["Ga", 0.5, 0.0, 0.4805], ["Ga", 0.6667, 0.3333, 0.4805], ["Ga", 0.8333, 0.6667, 0.4805], ["Ga", 0.8333, 0.1667, 0.4805], ["N", 0.1667, 0.6667, 0.467], ["N", 0.3333, 1.0, 0.467], ["N", 0.1667, 0.1667, 0.467], ["N", 0.3333, 0.5, 0.467], ["N", 0.5, 0.8333, 0.467], ["N", 0.5, 0.3333, 0.467], ["N", 0.6667, 0.6667, 0.467], ["N", 0.8333, 1.0, 0.467], ["N", 0.6667, 0.1667, 0.467], ["N", 0.8333, 0.5, 0.467], ["N", 0.0, 0.8333, 0.467], ["N", 1.0, 0.3333, 0.467], ["Ga", 0.1667, 0.6667, 0.4259], ["Ga", 0.3333, 1.0, 0.4259], ["Ga", 0.1667, 0.1667, 0.4259], ["Ga", 0.3333, 0.5, 0.4259], ["Ga", 0.5, 0.8333, 0.4259], ["Ga", 0.5, 0.3333, 0.4259], ["Ga", 0.6667, 0.6667, 0.4259], ["Ga", 0.8333, 1.0, 0.4259], ["Ga", 0.6667, 0.1667, 0.4259], ["Ga", 0.8333, 0.5, 0.4259], ["Ga", 0.0, 0.8333, 0.4259], ["Ga", 1.0, 0.3333, 0.4259], ["N", 0.0, 0.5, 0.4124], ["N", 0.1667, 0.8333, 0.4124], ["N", 0.0, 0.0, 0.4124], ["N", 0.1667, 0.3333, 0.4124], ["N", 0.3333, 0.6667, 0.4124], ["N", 0.3333, 0.1667, 0.4124], ["N", 0.5, 0.5, 0.4124], ["N", 0.6667, 0.8333, 0.4124], ["N", 0.5, 0.0, 0.4124], ["N", 0.6667, 0.3333, 0.4124], ["N", 0.8333, 0.6667, 0.4124], ["N", 0.8333, 0.1667, 0.4124], ["Ga", 0.0, 0.5, 0.3713], ["Ga", 0.1667, 0.8333, 0.3713], ["Ga", 0.0, 0.0, 0.3713], ["Ga", 0.1667, 0.3333, 0.3713], ["Ga", 0.3333, 0.6667, 0.3713], ["Ga", 0.3333, 0.1667, 0.3713], ["Ga", 0.5, 0.5, 0.3713], ["Ga", 0.6667, 0.8333, 0.3713], ["Ga", 0.5, 0.0, 0.3713], ["Ga", 0.6667, 0.3333, 0.3713], ["Ga", 0.8333, 0.6667, 0.3713], ["Ga", 0.8333, 0.1667, 0.3713], ["N", 0.1667, 0.6667, 0.3579], ["N", 0.3333, 1.0, 0.3579], ["N", 0.1667, 0.1667, 0.3579], ["N", 0.3333, 0.5, 0.3579], ["N", 0.5, 0.8333, 0.3579], ["N", 0.5, 0.3333, 0.3579], ["N", 0.6667, 0.6667, 0.3579], ["N", 0.8333, 1.0, 0.3579], ["N", 0.6667, 0.1667, 0.3579], ["N", 0.8333, 0.5, 0.3579], ["N", 0.0, 0.8333, 0.3579], ["N", 1.0, 0.3333, 0.3579], ["H", 0.3333, 1.0, 0.3364], ["H", 0.1667, 0.1667, 0.3364], ["H", 0.3333, 0.5, 0.3364], ["H", 0.5, 0.8333, 0.3364], ["H", 0.6667, 0.6667, 0.3364], ["H", 0.6667, 0.1667, 0.3364], ["H", 0.8333, 0.5, 0.3364], ["H", 0.0, 0.8333, 0.3364], ["H", 1.0, 0.3333, 0.3364], ["Ga", 0.002, 0.5144, 0.9962], ["Ga", 0.1711, 0.8371, 0.001], ["Ga", 0.0029, 0.997, 0.005], ["Ga", 0.1648, 0.3278, 0.9967], ["Ga", 0.3278, 0.6662, 0.9989], ["Ga", 0.3453, 0.1699, 0.9957], ["Ga", 0.4977, 0.5045, 0.0011], ["Ga", 0.6657, 0.8299, 0.0018], ["Ga", 0.5041, 0.9976, 0.9968], ["Ga", 0.664, 0.3333, 0.0052], ["Ga", 0.8323, 0.6704, 0.0023], ["Ga", 0.8367, 0.1674, 0.9992], ["N", 0.1652, 0.6685, 0.0143], ["N", 0.3426, 0.0049, 0.0118], ["N", 0.1739, 0.165, 0.0121], ["N", 0.3252, 0.4964, 0.0127], ["N", 0.4989, 0.8312, 0.0133], ["N", 0.4993, 0.3376, 0.0137], ["N", 0.6656, 0.667, 0.0152], ["N", 0.8353, 0.9986, 0.0141], ["N", 0.6682, 0.1673, 0.0128], ["N", 0.8314, 0.5001, 0.0135], ["N", 0.0026, 0.834, 0.0163], ["N", 0.0015, 0.3401, 0.0102], ["Ga", 0.1663, 0.6665, 0.0543], ["Ga", 0.3352, 0.0012, 0.0533], ["Ga", 0.1695, 0.168, 0.0539], ["Ga", 0.331, 0.4998, 0.0537], ["Ga", 0.4985, 0.8327, 0.0541], ["Ga", 0.4984, 0.3337, 0.0548], ["Ga", 0.6665, 0.6668, 0.0553], ["Ga", 0.833, 0.9995, 0.0552], ["Ga", 0.6663, 0.165, 0.0544], ["Ga", 0.8349, 0.5008, 0.0547], ["Ga", 0.0009, 0.8332, 0.056], ["Ga", 0.0012, 0.3358, 0.0526], ["N", 0.0, 0.5, 0.068], ["N", 0.1667, 0.8333, 0.068], ["N", 0.0, 0.0, 0.068], ["N", 0.1667, 0.3333, 0.068], ["N", 0.3333, 0.6667, 0.068], ["N", 0.3333, 0.1667, 0.068], ["N", 0.5, 0.5, 0.068], ["N", 0.6667, 0.8333, 0.068], ["N", 0.5, 0.0, 0.068], ["N", 0.6667, 0.3333, 0.068], ["N", 0.8333, 0.6667, 0.068], ["N", 0.8333, 0.1667, 0.068], ["Ga", 0.0, 0.5, 0.1092], ["Ga", 0.1667, 0.8333, 0.1092], ["Ga", 0.0, 0.0, 0.1092], ["Ga", 0.1667, 0.3333, 0.1092], ["Ga", 0.3333, 0.6667, 0.1092], ["Ga", 0.3333, 0.1667, 0.1092], ["Ga", 0.5, 0.5, 0.1092], ["Ga", 0.6667, 0.8333, 0.1092], ["Ga", 0.5, 0.0, 0.1092], ["Ga", 0.6667, 0.3333, 0.1092], ["Ga", 0.8333, 0.6667, 0.1092], ["Ga", 0.8333, 0.1667, 0.1092], ["N", 0.1667, 0.6667, 0.1226], ["N", 0.3333, 1.0, 0.1226], ["N", 0.1667, 0.1667, 0.1226], ["N", 0.3333, 0.5, 0.1226], ["N", 0.5, 0.8333, 0.1226], ["N", 0.5, 0.3333, 0.1226], ["N", 0.6667, 0.6667, 0.1226], ["N", 0.8333, 1.0, 0.1226], ["N", 0.6667, 0.1667, 0.1226], ["N", 0.8333, 0.5, 0.1226], ["N", 0.0, 0.8333, 0.1226], ["N", 1.0, 0.3333, 0.1226], ["Ga", 0.1667, 0.6667, 0.1637], ["Ga", 0.3333, 1.0, 0.1637], ["Ga", 0.1667, 0.1667, 0.1637], ["Ga", 0.3333, 0.5, 0.1637], ["Ga", 0.5, 0.8333, 0.1637], ["Ga", 0.5, 0.3333, 0.1637], ["Ga", 0.6667, 0.6667, 0.1637], ["Ga", 0.8333, 1.0, 0.1637], ["Ga", 0.6667, 0.1667, 0.1637], ["Ga", 0.8333, 0.5, 0.1637], ["Ga", 0.0, 0.8333, 0.1637], ["Ga", 1.0, 0.3333, 0.1637], ["N", 0.0, 0.5, 0.1772], ["N", 0.1667, 0.8333, 0.1772], ["N", 0.0, 0.0, 0.1772], ["N", 0.1667, 0.3333, 0.1772], ["N", 0.3333, 0.6667, 0.1772], ["N", 0.3333, 0.1667, 0.1772], ["N", 0.5, 0.5, 0.1772], ["N", 0.6667, 0.8333, 0.1772], ["N", 0.5, 0.0, 0.1772], ["N", 0.6667, 0.3333, 0.1772], ["N", 0.8333, 0.6667, 0.1772], ["N", 0.8333, 0.1667, 0.1772], ["Ga", 0.0, 0.5, 0.2183], ["Ga", 0.1667, 0.8333, 0.2183], ["Ga", 0.0, 0.0, 0.2183], ["Ga", 0.1667, 0.3333, 0.2183], ["Ga", 0.3333, 0.6667, 0.2183], ["Ga", 0.3333, 0.1667, 0.2183], ["Ga", 0.5, 0.5, 0.2183], ["Ga", 0.6667, 0.8333, 0.2183], ["Ga", 0.5, 0.0, 0.2183], ["Ga", 0.6667, 0.3333, 0.2183], ["Ga", 0.8333, 0.6667, 0.2183], ["Ga", 0.8333, 0.1667, 0.2183], ["N", 0.1667, 0.6667, 0.2318], ["N", 0.3333, 1.0, 0.2318], ["N", 0.1667, 0.1667, 0.2318], ["N", 0.3333, 0.5, 0.2318], ["N", 0.5, 0.8333, 0.2318], ["N", 0.5, 0.3333, 0.2318], ["N", 0.6667, 0.6667, 0.2318], ["N", 0.8333, 1.0, 0.2318], ["N", 0.6667, 0.1667, 0.2318], ["N", 0.8333, 0.5, 0.2318], ["N", 0.0, 0.8333, 0.2318], ["N", 1.0, 0.3333, 0.2318], ["H", 0.3333, 1.0, 0.2532], ["H", 0.1667, 0.1667, 0.2532], ["H", 0.3333, 0.5, 0.2532], ["H", 0.5, 0.8333, 0.2532], ["H", 0.6667, 0.6667, 0.2532], ["H", 0.6667, 0.1667, 0.2532], ["H", 0.8333, 0.5, 0.2532], ["H", 0.0, 0.8333, 0.2532], ["H", 1.0, 0.3333, 0.2532], ["Si", 0.7433, 0.7867, 0.6866], ["O", 0.5187, 0.4509, 0.7045], ["Zr", 0.6929, 0.9349, 0.8763], ["O", 0.6963, 0.5049, 0.801], ["O", 0.6202, 0.0939, 0.7139], ["O", 0.3799, 0.6701, 0.8309], ["O", 0.3991, 0.0248, 0.7455], ["O", 0.1378, 0.853, 0.9647], ["O", 0.8471, 0.8444, 0.8912], ["O", 0.7307, 0.3324, 0.8711], ["O", 0.7159, 0.9798, 0.9168], ["O", 0.5659, 0.7795, 0.6248], ["Si", 0.1934, 0.9892, 0.8564], ["O", 0.6641, 0.6511, 0.9223], ["O", 0.7925, 0.6944, 0.7043], ["Si", 0.1333, 0.2007, 0.9301], ["Si", 0.939, 0.0824, 0.6572], ["Si", 0.3949, 0.9496, 0.8926], ["O", 0.4883, 0.1407, 0.6731], ["Si", 0.9963, 0.9064, 0.9078], ["O", 0.5853, 0.4793, 0.6224], ["O", 0.4611, 0.4691, 0.7729], ["O", 0.3451, 0.4069, 0.8286], ["O", 0.4243, 0.25, 0.8024], ["O", 0.1861, 0.9706, 0.7826], ["Si", 0.4216, 0.212, 0.9267], ["O", 0.4863, 0.0507, 0.6231], ["Si", 0.8616, 0.5489, 0.8009], ["O", 0.5665, 0.9373, 0.7607], ["O", 0.4104, 0.0729, 0.9132], ["O", 0.2131, 0.757, 0.8028], ["O", 0.0951, 0.6276, 0.6696], ["Si", 0.4997, 0.9728, 0.7346], ["Si", 0.058, 0.2951, 0.7106], ["O", 0.537, 0.9703, 0.8784], ["O", 0.9423, 0.4217, 0.6285], ["Si", 0.1824, 0.7485, 0.6478], ["O", 0.6443, 0.8227, 0.7055], ["O", 0.3132, 0.8074, 0.911], ["O", 0.8992, 0.5098, 0.8314], ["Si", 0.6857, 0.5331, 0.7146], ["O", 0.6504, 0.671, 0.663], ["O", 0.5597, 0.9489, 0.6647], ["O", 0.2475, 0.344, 0.6267], ["Si", 0.385, 0.2857, 0.8328], ["O", 0.9847, 0.5738, 0.961], ["O", 0.9889, 0.4054, 0.8737], ["Si", 0.9165, 0.1334, 0.7639], ["O", 0.3082, 0.9474, 0.8651], ["O", 0.6521, 0.8253, 0.9615], ["O", 0.9675, 0.3756, 0.7118], ["Si", 0.8663, 0.3763, 0.8512], ["O", 0.3247, 0.1488, 0.6297], ["Si", 0.6718, 0.9036, 0.7778], ["O", 0.1534, 0.4882, 0.8201], ["O", 0.5071, 0.3389, 0.8559], ["Si", 0.2847, 0.5025, 0.84], ["O", 0.8606, 0.1058, 0.6309], ["Si", 0.4539, 0.6101, 0.766], ["Zr", 0.7885, 0.3418, 0.7434], ["Si", 0.3898, 0.0581, 0.647], ["O", 0.1667, 0.5372, 0.9173], ["O", 0.0912, 0.747, 0.6215], ["O", 0.0766, 0.2708, 0.9073], ["O", 0.8577, 0.0536, 0.8514], ["Si", 0.4746, 0.7325, 0.7078], ["O", 0.7211, 0.5594, 0.8779], ["O", 0.549, 0.9938, 0.9599], ["Si", 0.6848, 0.9892, 0.9489], ["O", 0.9947, 0.7677, 0.9197], ["O", 0.2854, 0.2267, 0.9201], ["O", 0.3049, 0.2543, 0.676], ["O", 0.8228, 0.1133, 0.9632], ["Si", 0.6136, 0.1045, 0.6794], ["O", 0.2536, 0.1449, 0.8446], ["Si", 0.5621, 0.6699, 0.9429], ["O", 0.4436, 0.62, 0.732], ["Zr", 0.3479, 0.1433, 0.7658], ["O", 0.111, 0.9835, 0.8843], ["O", 0.5951, 0.7361, 0.7799], ["O", 0.2647, 0.9112, 0.6586], ["O", 0.8209, 0.7306, 0.6225], ["O", 0.7579, 0.2297, 0.6689], ["O", 0.9601, 0.7127, 0.7936], ["Si", 0.7106, 0.5999, 0.6417], ["O", 0.6952, 0.5597, 0.7481], ["Si", 0.6264, 0.3894, 0.8794], ["O", 0.2294, 0.3877, 0.708], ["O", 0.0957, 0.8761, 0.8335], ["Si", 0.7069, 0.687, 0.8897], ["O", 0.8299, 0.2499, 0.8293], ["O", 0.8559, 0.7179, 0.9659], ["O", 0.3233, 0.7415, 0.6322], ["Si", 0.6003, 0.4512, 0.7729], ["O", 0.413, 0.8325, 0.7161], ["O", 0.4199, 0.6811, 0.6757], ["Si", 0.1164, 0.8328, 0.8022], ["O", 0.5865, 0.3053, 0.7598], ["O", 0.8821, 0.4665, 0.7744], ["Si", 0.994, 0.722, 0.9523], ["Si", 0.478, 0.7941, 0.65], ["O", 0.2497, 0.4691, 0.8725], ["O", 0.785, 0.5235, 0.6561], ["Si", 0.2355, 0.219, 0.6457], ["Si", 0.3019, 0.6782, 0.929], ["O", 0.9671, 0.1612, 0.797], ["O", 0.0052, 0.202, 0.6813], ["O", 0.0771, 0.0853, 0.6422], ["O", 0.2916, 0.6847, 0.9627], ["O", 0.4486, 0.6799, 0.9236], ["Zr", 0.8983, 0.442, 0.6692], ["O", 0.1469, 0.2686, 0.9607], ["O", 0.8578, 0.9317, 0.6725], ["O", 0.6104, 0.7291, 0.8717], ["O", 0.703, 0.985, 0.8078], ["O", 0.4355, 0.211, 0.9612], ["Si", 0.2618, 0.6439, 0.8064], ["Si", 0.8463, 0.1161, 0.8216], ["O", 0.496, 0.5448, 0.9647], ["O", 0.0243, 0.0288, 0.9307], ["O", 0.3168, 0.232, 0.7322], ["O", 0.031, 0.1987, 0.7389], ["O", 0.319, 0.6167, 0.7769], ["Si", 0.3481, 0.3376, 0.7065], ["Si", 0.1158, 0.4193, 0.893], ["O", 0.5575, 0.3396, 0.9107], ["O", 0.8198, 0.964, 0.7612], ["O", 0.8129, 0.1949, 0.7593], ["O", 0.7621, 0.4412, 0.708]]}, "definitions": "The barrier for holes is the channel's valence edge less the insulator's, and that for electrons is the insulator's conduction edge less the channel's. By our own rule, the glass's valence edge passes over one filled level for every 20 anions, which in oxides usually puts it 0.2 to 0.7 eV under the highest, and with nitrogen can put it further. Its conduction edge passes over up to as many empty levels that are spread over fewer than ten atoms.", "run_times": ["r²SCAN and HSE06 on the channel's crystal (4 atoms): 11 s on 16 vCPUs (Intel Xeon).", "melt, quench and vibrations of the glass with PET-MAD, 6 runs (114 atoms): 2,374 to 2,482 s each on 4 vCPUs (AMD EPYC).", "r²SCAN relaxation of the glass in the DFT code, 6 runs (114 atoms): 124 to 277 s each on 16 vCPUs (AMD EPYC, Intel Xeon).", "levels of the glass in the DFT code, once with HSE06 and twice with dielectric-dependent PBE0, 6 runs (114 atoms): 188 to 464 s each on 16 vCPUs (AMD EPYC, Intel Xeon).", "melt and quench of the insulator on the channel with PET-MAD, 10 runs (297 atoms): 1,053 to 2,272 s each on 16 vCPUs (AMD EPYC, Intel Xeon).", "r²SCAN relaxation of the stack in the DFT code, 10 runs (387 atoms): 348 to 521 s each on 16 vCPUs (AMD EPYC)."]}